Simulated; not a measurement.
{"reaction": "GaCl3(OH2) → GaCl3 + H2O", "what": "Loss of OH2 from aquatrichlorogallium as a neutral molecule, in the gas", "ligands": {"OH2": "aqua"}, "about": "Each species is calculated as one uncharged molecule in vacuum, in its lowest form found, whatever its form in a real solid, liquid or vapour. Molecules are chosen to fill series, and some have never been made.", "series": ["Loss of OH2 from MCl3(OH2) as a neutral molecule, in the gas", "Loss of L from GaCl3L as a neutral molecule, in the gas", "Loss of OH2 from Ga(OH2)Z3 as a neutral molecule, in the gas"], "method": {"program": "The DFT code, in Gaussian basis sets, with all electrons and scalar relativity (X2C).", "structures": "Shapes, conformers and spins were searched with the learned potential OrbMol-v2. The lowest few of each spin were then relaxed in PBE0-D3(BJ), which also gave the harmonic vibrations. That used x2c-TZVPPall on C and H, and the energies' basis on other atoms.", "energies": "Single points on those structures, each with a search for lower electronic states, in x2c-TZVPPall (quadruple zeta from K on) with added diffuse functions, and with no counterpoise correction. Open shells are unrestricted, and so is a singlet where that lowers it. Each species has the spin that is lowest in ωB97M-V, which is the main method. ωB97M(2) is a double hybrid.", "CCSD(T)": "On restricted Hartree–Fock orbitals, in x2c-TZVPPall, plus MP2's change on going to x2c-QZVPPall with added diffuse functions. Hf to Hg instead have cc-pwCVTZ-PP and cc-pwCVQZ-PP, with core potentials. The valence is correlated, with any shells just under it, and the rest is frozen. It isn't extrapolated to a complete basis.", "thermal_terms": "An ideal gas at 1 bar, of rigid rotors with PBE0-D3(BJ)'s unscaled harmonic vibrations. The entropy of modes under about 100 cm⁻¹ is damped by Grimme's formula. Only one conformer counts, so entropies and free energies of floppy molecules are rough. All the methods share these terms, and the spin–orbit shift.", "charges_and_bond_orders": "Intrinsic charges and spin populations come from the DFT code's own form of intrinsic atomic orbitals, and bond orders are Wiberg–Mayer indices in similar orbitals.", "spin_orbit_coupling": "Only degenerate radicals' first-order lowering is counted, from their PBE0 orbitals, or for a free atom from the DFT code's built-in PBE atom."}, "check_against_measurements": "On 25 measured binding enthalpies of neutral ligands (mostly CO on transition metals, and amines and ethers on group 13), ωB97M-V is off by a mean of 13 kJ/mol (12%), and misses the marks that were set beforehand. Its changes between like molecules are 52% off, and 23 of the 27 clear ones have the right sign. The other methods' mean errors are PBE0-D3(BJ) 14% (a miss), r²SCAN-D4 17% (a miss), ωB97M(2) 27% (a miss), CCSD(T) 9.9% on 18. CCSD(T)'s leaves out 2 cases with a free Cu atom or opposed spins, withheld by a rule made after this check showed that such values can be far off.", "check_of_the_search": "Of 139 random reactions that were searched again, with 2.5 times the effort and other random starts, 0 of 263 species and 2 of 32 saddles came out over 4 kJ/mol lower. The largest fall in a barrier was 41 kJ/mol (13%). The reaction enthalpies moved by a mean of 0.1 kJ/mol (0.04%). That leaves out 1 whose repeat hadn't ended.", "products_less_reactants": {"enthalpy_at_298_K_kJ_per_mol": {"ωB97M-V": 79.0, "PBE0-D3(BJ)": 76.4, "r²SCAN-D4": 81.5, "ωB97M(2)": 78.6, "CCSD(T)": 77.1}, "agreement": "The 5 values agree on its sign. They span 5 kJ/mol, or 6% of ωB97M-V's.", "its_parts_kJ_per_mol": {"ωB97M-V electronic energy": 86.3, "spin–orbit shift": 0.0, "PBE0-D3(BJ) zero-point energy": -10.0, "heating to 298 K": 2.6}, "PBE0-D3(BJ)_entropy_at_298_K_J_per_mol_K": 125, "ωB97M-V_Gibbs_energy_at_1_bar_kJ_per_mol": {"298 K": 42, "500 K": 16, "700 K": -8}, "D3(BJ)_dispersion's_part_of_PBE0's_value_kJ_per_mol": 6.7}, "the_broken_bond_in_PBE0-D3(BJ)": {"ligand": "OH2", "distances_Å": {"Ga–O": 2.079}, "bond_order": 0.32, "relaxed_force_constant_N_per_m": 83, "ligand's_intrinsic_charge_e": 0.19, "ligand's_Bader_charge_e": 0.08, "electronic_energy_to_part_the_unrelaxed_fragments_kJ_per_mol": 101, "their_relaxation_afterwards_kJ_per_mol": {"the rest": -16, "the ligand": -1}}, "ceilings_on_the_rate": {"method": "A rough ceiling, as no path was searched: the equilibrium constant, times the rate at which the two products would rejoin if every collision of hard spheres 5 Å across did so, and at most kT/h. A barrier to rejoining, a change of spin or the need to line up makes the real rate lower, perhaps by powers of ten. It's the forward rate alone, in the high-pressure limit, so a small molecule at a reactor's pressure can be far slower, and a surface far faster. The rates aren't checked against measurements, and an error of 10 kJ/mol changes one 8-fold at 300 °C. The methods share their entropies, whose error can be tenfold too, and isn't in the spread.", "200 °C": {"log10_of_the_rate_per_s": {"ωB97M-V": 7.8, "PBE0-D3(BJ)": 8.1, "r²SCAN-D4": 7.5, "ωB97M(2)": 7.9, "CCSD(T)": 8.0}, "spread_across_methods_in_powers_of_ten": 0.6, "in_ωB97M-V": {"set_by": "the products' parting", "ΔH_kJ_per_mol": 77, "log10_of_the_prefactor_of_exp(−ΔH/RT)_per_s": 16.3}}, "300 °C": {"log10_of_the_rate_per_s": {"ωB97M-V": 9.3, "PBE0-D3(BJ)": 9.5, "r²SCAN-D4": 9.1, "ωB97M(2)": 9.3, "CCSD(T)": 9.5}, "spread_across_methods_in_powers_of_ten": 0.5, "in_ωB97M-V": {"set_by": "the products' parting", "ΔH_kJ_per_mol": 76, "log10_of_the_prefactor_of_exp(−ΔH/RT)_per_s": 16.2}}, "400 °C": {"log10_of_the_rate_per_s": {"ωB97M-V": 10.3, "PBE0-D3(BJ)": 10.5, "r²SCAN-D4": 10.1, "ωB97M(2)": 10.3, "CCSD(T)": 10.4}, "spread_across_methods_in_powers_of_ten": 0.4, "in_ωB97M-V": {"set_by": "the products' parting", "ΔH_kJ_per_mol": 75, "log10_of_the_prefactor_of_exp(−ΔH/RT)_per_s": 16.1}}}, "species": [{"species": "GaCl3(OH2)", "name": "aquatrichlorogallium", "formula": "H2Cl3GaO", "spin": "singlet", "starts_relaxed": {"by the learned potential": 40, "by DFT, until clearly higher": 4}, "in_PBE0-D3(BJ)": {"bonds_to_the_centre": [{"ligand": "Cl", "count": 2, "distances_Å": {"Ga–Cl": 2.142}, "bond_order": 0.89, "relaxed_force_constant_N_per_m": 221, "ligand's_intrinsic_charge_e": -0.35}, {"ligand": "Cl", "count": 1, "distances_Å": {"Ga–Cl": 2.12}, "bond_order": 0.94, "relaxed_force_constant_N_per_m": 252, "ligand's_intrinsic_charge_e": -0.32}, {"ligand": "OH2", "count": 1, "distances_Å": {"Ga–O": 2.079}, "bond_order": 0.32, "relaxed_force_constant_N_per_m": 83, "ligand's_intrinsic_charge_e": 0.19}], "angles_degrees": {"Cl–Ga–Cl": [118], "Cl–Ga–O": [95, 104]}, "centre's_charge_e": {"intrinsic": 0.82, "Bader": 1.7}, "dipole_moment_D": 4.38, "highest_filled_level_eV": -8.92, "orbital_gap_eV": 7.46, "zero_point_energy_kJ_per_mol": 76.8, "entropy_at_298_K_J_per_mol_K": 388, "strongest_harmonic_infrared_bands_[cm⁻¹,km/mol]": [[426, 82], [439, 78], [546, 318], [1624, 94], [3874, 148]], "atoms_Å": "Ga 0.000 0.000 0.000; Cl 1.030 -0.768 -1.714; Cl -0.490 2.085 0.009; Cl 0.307 -0.963 1.863; O -1.885 -0.641 -0.600; H -1.802 -1.080 -1.455; H -2.447 0.133 -0.726"}}, {"species": "GaCl3", "name": "gallium trichloride", "formula": "Cl3Ga", "spin": "singlet", "starts_relaxed": {"by the learned potential": 16, "by DFT, until clearly higher": 3}, "in_PBE0-D3(BJ)": {"bonds_to_the_centre": [{"ligand": "Cl", "count": 3, "distances_Å": {"Ga–Cl": 2.102}, "bond_order": 1.0, "relaxed_force_constant_N_per_m": 270, "ligand's_intrinsic_charge_e": -0.28}], "angles_degrees": {"Cl–Ga–Cl": [120]}, "centre's_charge_e": {"intrinsic": 0.84, "Bader": 1.62}, "dipole_moment_D": 0.01, "highest_filled_level_eV": -9.49, "orbital_gap_eV": 7.36, "zero_point_energy_kJ_per_mol": 10.2, "entropy_at_298_K_J_per_mol_K": 325, "strongest_harmonic_infrared_bands_[cm⁻¹,km/mol]": [[124, 14], [140, 11], [467, 178]], "atoms_Å": "Ga 0.000 0.000 0.000; Cl 0.460 -2.047 0.132; Cl -1.877 0.615 -0.720; Cl 1.421 1.433 0.589"}}, {"species": "H2O", "name": "water", "formula": "H2O", "smiles": "O", "spin": "singlet"}], "run_times": ["search over shapes, conformers and spins, with the learned potential OrbMol-v2, 3 runs (3 to 7 atoms): 13 to 50 s each on 4 vCPUs (AMD EPYC).", "PBE0-D3(BJ) relaxations and vibrations, in the DFT code, 3 runs (3 to 7 atoms): 7 to 418 s each on 4 vCPUs (AMD EPYC).", "single points in four functionals, with PBE0's charges and bond orders, in the DFT code, 3 runs (3 to 7 atoms): 13 to 63 s each on 4 vCPUs (AMD EPYC).", "CCSD(T) in a triple-zeta basis, and MP2 in a quadruple-zeta one, in the DFT code, 2 runs (4 to 7 atoms): 9 to 44 s each on 8 vCPUs (AMD EPYC).", "CCSD(T) in a triple-zeta basis, and MP2 in a quadruple-zeta one, in the DFT code (3 atoms): 3 s on 4 vCPUs (AMD EPYC).", "PBE0-D3(BJ) single points of the two unrelaxed fragments, in the DFT code (4 atoms): 7 s on 4 vCPUs (AMD EPYC)."]}